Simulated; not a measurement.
{"formula": "ThRhGa", "space_group": "P-62m", "property": "orbital make-up of the electronic states", "method": {"name": "r²SCAN, with Löwdin's projections of the states", "program": "our DFT code", "known_error": "In our tests on 61 crystals, our DFT code and VASP agreed within 0.05 eV on a centre and 1 point on a share nine times in ten, but another choice of orbitals often changes a share by 10 to 60% of itself, and typically moves a centre by 0.1 eV, or by 0.3 for an early metal's d and 0.7 for a metal's p."}, "notes": ["Our DFT code projects the states on free atoms' orbitals, made orthogonal by Löwdin's method, and our own script averages over energy, so counts and shares are approximate.", "A shell's centre is the mean energy of the middle 80% of its filled states, over all its element's atoms, and its marks are the means around their 10% and 90% points. Its count includes its share of the bonds, so a formally empty shell has one too.", "Energies are from the Fermi level, and states are counted down to −12 eV, or −17 for Th 6d, Ga 4s and Ga 4p. A shell may have gaps between its marks, so its centre is a mean and needn't be a level. Weight in a distant band can pull a mark far out, and the centre too.", "Densities of states are of both spins, and are converged to about 5%, except beside narrow peaks and in dips. Those at the Fermi level are averaged over about 0.1 eV, so beside a steep edge they take in its tail.", "The rest of the states lies in shells that aren't named, such as most elements' outer s, or in no orbital, as between the atoms. Most metals' empty p shells aren't projected on, so their neighbours' counts and shares take in part of that weight.", "The d shell of Th is wide enough to take in part of the neighbours' states, so its weight in the filled states and at the Fermi level can be too high.", "The f shell of Th is empty in the free atom, so its count is mixed in from other states, and its weight in the filled states and at the Fermi level depends much on the projection.", "These states are calculated without spin–orbit coupling, which would split Th 5f and Th 6d."], "values": {"filled_shells": {"Th 6d": {"electrons_per_atom": 2.7, "centre_eV": -2.64, "lower_mark_eV": -5.7, "upper_mark_eV": -0.4}, "Th 5f": {"electrons_per_atom": 0.6, "centre_eV": -1.87, "lower_mark_eV": -3.8, "upper_mark_eV": -0.3}, "Rh 4d": {"electrons_per_atom": 8.2, "centre_eV": -2.8, "lower_mark_eV": -4.0, "upper_mark_eV": -1.5}, "Ga 4s": {"electrons_per_atom": 1.1, "centre_eV": -6.44, "lower_mark_eV": -8.4, "upper_mark_eV": -2.0}, "Ga 4p": {"electrons_per_atom": 2.0, "centre_eV": -2.56, "lower_mark_eV": -5.5, "upper_mark_eV": -0.4}}, "states_at_the_fermi_level_per_eV_per_atom": 0.59, "mean_states_per_eV_per_atom_in_ranges_from_the_fermi_level": {"−1.5 to 0 eV": 0.62, "−0.3 to 0 eV": 0.59, "0 to 0.3 eV": 0.66, "0 to 1.5 eV": 0.57}, "shares_at_the_fermi_level_percent": {"Th 6d": 34, "Ga 4p": 27, "Rh 4d": 16, "Th 5f": 15, "Ga 4s": 2, "the rest": 7}, "states_at_the_fermi_level_per_eV_per_atom_of_its_element": {"Th 6d": 0.6, "Th 5f": 0.26, "Rh 4d": 0.28, "Ga 4s": 0.032, "Ga 4p": 0.48}}, "structure": {"cell": {"a": 7.183, "c": 4.092}, "sites": [["Th", "3f", 0.4154, 0, 0], ["Rh", "1a", 0, 0, 0], ["Rh", "2d", "1/3", "2/3", 0.5], ["Ga", "3g", 0.7664, 0, 0.5]], "relaxed_in": "r²SCAN", "starting_structure": "a calculated one from the Materials Project"}, "ground_state": {"method": "r²SCAN", "program": "our DFT code", "energy_above_hull_meV_per_atom": 0, "magnetic_order": "none"}, "notes_on_the_results": {"notes": ["Within 1.5 eV of the Fermi level the density of states, per eV and atom and averaged over about 0.1 eV, is highest (1.16) at the upper end of that range. Within 1.5 eV of the Fermi level it is lowest (0.33) at +0.70 eV."]}, "run_times": {"this_property": ["Our DFT code, r²SCAN single point with density of states (9 atoms, 324 k-points, 1,936-point k-mesh for the density of states): 27 s on 16 vCPUs (AMD EPYC)."]}}